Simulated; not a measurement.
{"formula": "Ca2BN2H", "space_group": "Pnma", "property": "relaxed structure and formation energy", "method": {"name": "r²SCAN", "program": "dft", "known_error": "On compounds other than oxides and halides in our tests, it missed measured formation enthalpies by 0.06 eV per atom and volumes by 1.6% on average. Its competing phases and elements may have used any of our builds. Put on one zero, their energies agreed within 0.13 meV per atom in nine of ten, but about one magnetic run in fifty ended in another state."}, "notes": ["A learned potential took the relaxation's first steps, and DFT finished it. No distortion of lower symmetry was looked for, except any that an order of spins or orbitals brings, so the crystal may be unstable against one.", "The hull is built from a list of measured and predicted phases of these elements, in the same method. Most of those were relaxed by a learned potential and then loosely by DFT, which in a few left the potential's cell as it was.", "A label such as Ca1 counts that element's sites, in the structure's order.", "The formation energy is relative to fcc Ca, α-rhombohedral B, N₂ molecules and H₂ molecules.", "Our list of phases has no other structure of this formula, so none was compared.", "The gap in r²SCAN is typically 20 to 30% too narrow, by our tests."], "structure": {"cell": {"a": 9.158, "b": 3.654, "c": 9.953}, "sites": [["Ca", "4c", 0.0264, 0.25, 0.1557], ["Ca", "4c", 0.1768, 0.25, 0.5241], ["B", "4c", 0.2344, 0.25, 0.8236], ["N", "4c", 0.1525, 0.25, 0.9359], ["N", "4c", 0.321, 0.25, 0.7171], ["H", "4c", 0.4592, 0.25, 0.104]], "relaxed_in": "r²SCAN", "before_relaxation": {"source": "a measured one from the Crystallography Open Database", "space_group": "Pnma", "cell": {"a": 9.201, "b": 3.668, "c": 9.987}, "sites": [["Ca", "4c", 0.0262, 0.25, 0.1556], ["Ca", "4c", 0.1769, 0.25, 0.5236], ["B", "4c", 0.2345, 0.25, 0.8234], ["N", "4c", 0.1521, 0.25, 0.9352], ["N", "4c", 0.3212, 0.25, 0.7176], ["H", "4c", 0.459, 0.25, 0.099]]}}, "values": {"formation_energy_eV_per_atom": -1.206, "energy_above_hull_meV_per_atom": 0, "cohesive_energy_eV_per_atom": 4.92, "band_gap_eV": 3.42, "gap_is_direct": false, "least_direct_gap_eV": 3.64, "density_g_per_cm3": 2.39, "volume_Å3_per_atom": 13.88, "magnetic_order": "none", "dimensions_of_bonding": 3, "is_polar": false, "nearest_neighbours_Å": {"B–N": 1.32, "Ca–N": 2.33, "Ca–H": 2.35}, "neighbours": {"Ca1": "5 N (2 at 2.38, 1 at 2.47 and 2 at 2.62 Å) and 1 H at 2.47 Å [CaN₅H octahedron, uneven bonds, angles 84 to 100°]", "Ca2": "3 N (1 at 2.33 and 2 at 2.56 Å) and 3 H (2 at 2.35 and 1 at 2.37 Å)", "B": "2 N at 1.32 and 1.35 Å (177° apart)", "N1": "1 B at 1.35 Å and 5 Ca (1 at 2.47, 2 at 2.56 and 2 at 2.62 Å)", "N2": "1 B at 1.32 Å and 3 Ca (1 at 2.33 and 2 at 2.38 Å)", "H": "4 Ca (2 at 2.35, 1 at 2.37 and 1 at 2.47 Å)"}, "shortest_distances_of_other_pairs_Å": {"Ca–B": 2.83, "Ca–Ca": 3.53}, "lowest_mixture_of_other_formulas": [{"formula": "Ca3B2N4", "space_group": "Cmce", "share_of_atoms": 0.75, "formation_energy_eV_per_atom": -1.361, "structure_is_from": "the Materials Project"}, {"formula": "CaH2", "space_group": "Pnma", "share_of_atoms": 0.25, "formation_energy_eV_per_atom": -0.673, "structure_is_from": "the Materials Project"}], "energy_above_that_mixture_meV_per_atom": -17}, "measured": ["Measured at an unlisted temperature: a = 9.201 Å, b = 3.668 Å and c = 9.987 Å (Somer et al., Zeitschrift für anorganische und allgemeine Chemie 630, 1068, 2004; COD 1535037). The relaxed volume is 1.2% smaller. In the measured cell, the relaxed fractional coordinates put every atom within 0.05 Å of its measured place.", "Measured: density 2.365 g/cm³ (orthorhombic, calculated from X-ray cell).", "Measured: volume 14.04 Å³/atom (diffraction)."], "notes_on_the_results": {"notes": ["Through its 5 N and 1 H, Ca1 shares edges with 7 Ca, and corners with 5 Ca (Ca–H/N–Ca 108 to 179°). Through its 3 N and 3 H, Ca2 shares edges with 7 Ca, and corners with 5 Ca (Ca–H/N–Ca 108 to 179°). That count leaves out B.", "The relaxed crystal is itself among the listed phases, one from the Materials Project, and the Materials Project or the COD lists a sample in its space group.", "No moments survive from a start with parallel spins.", "The band gap is indirect, from Γ to the zone-boundary point k = (0, 0.5, 0.5). The least direct gap lies at Γ. Here k is in the reciprocal axes of the conventional cell."]}, "run_times": {"relaxation_and_ground_state": ["The learned potential PET-MAD, first guess at the structure, which DFT may not use (24 atoms): 13 s on 4 vCPUs (AMD EPYC).", "r²SCAN single point (24 atoms, 36 k-points, spin-polarised): 22 s on 4 vCPUs (AMD EPYC).", "r²SCAN single point (24 atoms, 126 k-points): 10 s on 16 vCPUs (AMD EPYC).", "r²SCAN relaxation (24 atoms, 36 k-points, 6 steps): 9 s on 16 vCPUs (AMD EPYC).", "r²SCAN single point with band energies, 2 runs (24 atoms, 32 k-points): 10 s (bands at 22 k-points) and 13 s (bands at 67 k-points) on 16 vCPUs (AMD EPYC).", "Together these used 14 vCPU-minutes."]}}